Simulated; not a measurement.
{"formula": "Ca2Mg2GeSi", "space_group": "P4mm", "property": "point defect", "of": {"defect": "Ge on Si's site"}, "method": {"name": "HSE06 supercell at one k-point, with the atoms held where r²SCAN left them after a search in PBEsol, and corrected for its size", "program": "VASP 6.6.1, with our DFT code for the band gap and the permittivities, and pydefect 0.10.1 for the correction"}, "notes": ["Charges from +2 to −2 were calculated, in a supercell of 48 atoms whose images lie 11.4 Å apart. There, at one mean-value k-point, away from Γ, VASP relaxed 15 defect structures with PBEsol, and then, with r²SCAN, the best at each charge that the defect held. A relaxation stops, often at its first step in the second functional, once it is predicted to gain under 4 meV more in the first or 8 meV in the second, and that gain is counted. One that runs out of steps may have up to 50 meV left. The size correction (after Kumagai and Oba) uses a static permittivity of 23 to 27 by axis, from our DFT code's perturbation theory with r²SCAN. That functional gives this crystal a direct gap of only 0.32 eV, so the permittivity is a rough one, from a coarse k-mesh that avoids the points of high symmetry.", "VASP then ran HSE06 on one of the defect's structures and on the perfect cell, with the atoms held. Those are the states that were stable in r²SCAN or might become so, and the hybrid hasn't tested any other charge. The valence-band top is the perfect cell's highest level, moved by r²SCAN's step from its k-point to the true top, and the gap of 0.5 eV is HSE06's by our DFT code.", "An electron that might trap itself beside it wasn't sought. Only the nearest neighbours are listed, so longer bonds may be left out."], "caution": "The crystal's structure or ground state is in some doubt; see the notes after the results.", "structure": {"cell": {"a": 4.391, "c": 7.295}, "sites": [["Ca", "1a", 0, 0, 0], ["Ca", "1b", 0.5, 0.5, 0.3086], ["Mg", "2c", 0.5, 0, 0.6554], ["Ge", "1a", 0, 0, 0.4214], ["Si", "1b", 0.5, 0.5, 0.8853]], "relaxed_in": "r²SCAN", "starting_structure": "a calculated one from the Open Quantum Materials Database"}, "values": {"host_band_gap_eV": 0.5, "stable_charges": [0], "transition_levels": []}, "ground_state": {"method": "r²SCAN", "program": "our DFT code", "energy_above_hull_meV_per_atom": 24, "magnetic_order": "none"}, "notes_on_the_results": {"notes": ["The defect is neutral at every Fermi level, with no level found in the gap. No positive state was found to be stable in the gap. No negative state was found to be stable in the gap.", "Counting from the valence-band top, the study from r²SCAN's energies, in the same gap, has no level in the gap.", "At a charge of 0, it has 4 Mg at 2.79 Å and 5 Ca at 3.08 to 3.22 Å, where Si had 4 Mg at 2.76 Å and 5 Ca at 3.09 to 3.22 Å.", "The remaining notes are on the crystal's structure and ground state.", "In r²SCAN, a gap as narrow as this crystal's is often half the real one, or less."], "on_the_method": {"known_error": "This sort of defect wasn't checked systematically, but donors' levels deeper than 0.1 eV were 0.3 eV from measured ones on average, and anion vacancies' 0.5 eV."}}, "run_times": {"this_property": ["Our DFT code, r²SCAN single point (6 atoms, 64 k-points): 7 s on 4 vCPUs (Intel Xeon).", "Our DFT code, HSE06 single point with band energies, 6 runs (6 atoms, 108 k-points): from 31 s (bands at 4 k-points) to 97 s (bands at 6 k-points) on 16 vCPUs, summing to 6.1 min.", "Our DFT code, r²SCAN single point with band energies (6 atoms, 128 k-points, bands at 4 k-points): 9 s on 4 vCPUs (Intel Xeon).", "Our DFT code, r²SCAN DFPT permittivity and Born charges with their ground state (6 atoms, 75 k-points): 3.2 min on 4 vCPUs (Intel Xeon).", "Our DFT code, r²SCAN DFPT Γ-point phonons with their ground state (6 atoms, 75 k-points): 10 min on 4 vCPUs (Intel Xeon).", "pydefect, finite-size charge corrections, 12 runs: 2 to 3 s each on 4 vCPUs, summing to 26 s.", "Its runs, timed or not, include those on the perfect crystal, and the semilocal search for the defect's structures."]}}